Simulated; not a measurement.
{"property": "XPS core-level shifts at a defect", "host": "litharge-type SnO", "formula": "SnO", "space_group": "P4/nmm", "defect": "In on a site of Sn next to N on a site of O", "symbol": "In_Sn–N_O(0)", "charge": 0, "method": "Every value is calculated by DFT, and not measured, in the plane-wave PAW program VASP 6.6.1. The cell has 120 sites, on a lattice from r²SCAN in our DFT code, with one mean-value k-point, a cutoff of 410 eV and the PAW files In_d, N, O and Sn_d. The start is the lowest state of this charge in an earlier search of many sites, shapes and spins, in r²SCAN and HSE06. Its relaxation is in the meta-GGA r²SCAN, as a closed shell. That state's bonds, charges and core levels are used to choose at most three atoms, within 5.5 Å of the defect. On that structure, r²SCAN, the screened hybrid HSE06 and the GGA PBEsol give each one's binding energy as the difference of two total energies (ΔSCF), without and with a whole core hole. Its electron leaves the cell, the valence electrons relax, and the atoms and the other core electrons are held. The hole has no spin, and there is no spin–orbit coupling. Such an energy holds a constant of the PAW file, so only its shift is given, from a reference in the same supercell. Our own code aligns each cell with the perfect one by its far atoms' core levels, and takes out the potential of a charged defect's images, as Kumagai and Oba's point charges (Phys. Rev. B 89, 195205) in the crystal's calculated static permittivity. Bader charges are from critic2, with the smooth valence density summed in the whole density's basins, so they can differ from all-electron ones. The warm-ups start from neutral atoms' density, which in a charged cell draws a harmless warning from VASP's mixer (BRMIX).", "definitions": "A positive shift is to a higher binding energy. It's that between two peaks of one sample, with one Fermi level, in the limit of few defects. A defect that moves the Fermi level also moves all the peaks together, which isn't counted. A charged defect's own potential is counted, with no screening by free carriers or by a nearby defect of the other sign. The initial-state part is from the Kohn–Sham core level in the ground state, and the screening part is the rest, which is negative where the electrons screen the hole better than at the reference. The final state is the one that an SCF with a closed shell reached, and there are no satellites, widths or intensities. Few atoms lie beside a dilute defect, so a shift doesn't show that its peak could be seen. A small v is a vacancy.", "lab_check": "This method missed its lab check, whose mark was a mean miss of 25%. On 36 shifts of a host's atom with one or two known bonds changed, r²SCAN's mean miss was 0.63 eV, or 56% of the measured shifts' mean size (59% in HSE06 and 52% in PBEsol). Of the 34 that were measured at 0.3 eV or more, it gave 33 the right sign and 1 almost no shift, but it gave the smaller shift of Si–H in silicon the wrong sign. All are lines of O, C, Si, Ge or As, so no metal's line was checked, and none was measured at a lone defect in a bulk crystal. They are of the same bond at a surface, at an interface or in a film, where its strain, screening and charge differ. Our shift was too large in 13 of the 14 where our defect was charged (mostly O–H), and too small in 15 of the 22 where it was neutral. On 6 shifts between two forms of a guest, mostly in heavily doped or implanted samples, r²SCAN's mean miss was 2.55 eV (89%), with every sign right. Most of that miss is from two shifts in SiO₂ between forms of opposite charge, which it made about 2.5 times too large.", "known_error": "In our tests in r²SCAN, a cell about twice as large moved 35 shifts at 16 charged defects by a mean 0.02 eV (1.5% of their mean size) and at most 0.08, and 12 shifts at 6 neutral ones by a mean 0.04 eV (6%) and at most 0.15, at a deep defect in silicon. A cutoff of 600 eV with harder PAW files for the light elements moved 20 shifts by a mean 0.01 eV (0.7%). Like atoms' core levels in the perfect cells differ by up to 0.04 eV, and mostly by under 0.01, so a shift of under 0.1 eV means little. Searching 61 defects again, with three times the random moves, found a lower state at 7 of their 183 stable charges (4%).", "lines": [{"line": "In 3d", "atom": "In1", "which": "the defect's own In", "neighbours_in_r²SCAN": "1 N at 2.22 Å and 3 O at 2.32 to 2.35 Å", "Bader_charge_in_r²SCAN_e": 1.01, "against": "the line of In_Sn(-1) in the same crystal", "no_value": {"r²SCAN": "With the core hole, holes spilt into the valence band."}}, {"line": "N 1s", "atom": "N2", "which": "the defect's own N", "neighbours_in_r²SCAN": "3 Sn at 2.14 to 2.15 Å, 1 In at 2.22 Å and 2 O at 2.76 Å", "Bader_charge_in_r²SCAN_e": -1.52, "against": "the line of N_O(-1) in the same crystal", "no_value": {"r²SCAN": "With the core hole, holes spilt into the valence band."}}, {"line": "Sn 3d", "atom": "Sn4", "which": "the Sn whose bonds the defect changes most, or one of several such, which is on or near a site of its own, 2.1 Å from the nearest part of the defect", "neighbours_in_r²SCAN": "1 N at 2.15 Å and 3 O at 2.23 to 2.29 Å", "Bader_charge_in_r²SCAN_e": 1.28, "against": "the line of Sn in the perfect crystal", "no_value": {"r²SCAN": "With the core hole, the far atoms feel about half of the usual charge or less, by a rough test of ours. So unless a filled defect level is only polarised, the valence band may have given the defect much of an electron, leaving a hole spread over the cell, whose energy this cell can't give."}}], "structure_in_r²SCAN": {"shape": "One In lies on a 4-fold site of Sn, with 1 N at 2.22 Å and 3 O at 2.32 to 2.35 Å. One N lies on a 4-fold site of O, with 3 Sn at 2.14 to 2.15 Å, 1 In at 2.22 Å and 2 O at 2.76 Å. Those two atoms are 2.22 Å apart.", "largest_force_eV_per_Å": 0.02, "triplet_above_the_closed_shell_at_this_structure_and_k_point_eV": 0.33, "nearest_and_most_shifted_atoms": {"columns": "atom, x, y and z (Å from the defect's middle), Bader charge (e), and initial-state shift (eV; In 3d, N 1s, O 1s and Sn 3d) from its own site in the perfect crystal, or for one of the defect's own atoms from its reference", "rows": ["In1 -0.936 0.004 -0.600 +1.01 +0.25", "N2 0.936 -0.004 0.601 -1.52 +0.14", "Sn3 2.762 -0.012 -0.523 +1.28 -0.28", "Sn4 0.900 1.829 1.724 +1.28 -0.31", "Sn5 0.883 -1.838 1.722 +1.28 -0.30", "O6 -2.912 0.008 0.615 -1.30 -0.16", "O7 -1.047 -1.986 0.621 -1.30 -0.26", "O8 -1.037 2.001 0.639 -1.30 -0.25", "O9 2.890 1.943 0.598 -1.31 -0.19", "O10 2.873 -1.974 0.606 -1.31 -0.18", "Sn11 -2.881 -1.886 1.749 +1.33 -0.11", "Sn12 -2.887 1.893 1.746 +1.33 -0.10", "Sn13 0.890 -1.881 -3.138 +1.32 +0.09", "Sn14 0.898 1.871 -3.145 +1.32 +0.09", "Sn15 -2.847 1.860 -3.131 +1.32 +0.09", "Sn16 -2.843 -1.884 -3.138 +1.32 +0.08"]}, "references": {"In_Sn(-1)": "One In lies on a 4-fold site of Sn, with 4 O at 2.39 to 2.40 Å.", "N_O(-1)": "One N lies on a 4-fold site of O, with 4 Sn at 2.17 Å and 4 O at 2.77 to 2.78 Å."}, "primitive_cell_Å": ["3.8079 0.0000 0.0000", "0.0000 3.8079 0.0000", "0.0000 0.0000 4.9387"], "supercell_matrix": [[-1, -2, 2], [2, 1, 2], [-2, 3, 0]], "nearest_image_Å": 13}, "run_times": ["r²SCAN relaxation in VASP, with core levels and a triplet's single point, 3 runs (120 atoms): 711 to 1,126 s each on 16 vCPUs (AMD EPYC).", "r²SCAN relaxation of the perfect cell in VASP, with core levels (120 atoms): 358 s on 16 vCPUs (Intel Xeon).", "r²SCAN single point in VASP, and its Bader charges in critic2, 4 runs (120 atoms): 233 to 484 s each on 16 vCPUs (AMD EPYC).", "r²SCAN single points without a core hole and with each, in VASP, from a semilocal warm-up, 5 runs (120 atoms): 776 to 2,179 s each on 16 vCPUs (AMD EPYC, Intel Xeon)."]}